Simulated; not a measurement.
{"formula": "Pb4Y3BiO14", "space_group": "R-3m", "property": "relaxed structure and formation energy", "method": {"name": "r²SCAN", "program": "dft", "known_error": "On oxides and halides in our tests, it missed measured formation enthalpies by 0.07 eV per atom and volumes by 1% on average. Its competing phases and elements may have used any of our builds. Put on one zero, their energies agreed within 0.13 meV per atom in nine of ten, but about one magnetic run in fifty ended in another state."}, "notes": ["A learned potential took the relaxation's first steps, and DFT finished it. No distortion of lower symmetry was looked for, except any that an order of spins or orbitals brings, so the crystal may be unstable against one.", "The values with spin–orbit coupling rest on a further run, with no atom moved. All the others leave it out. In our tests on four compounds of Pb, formation energies lay 0.12 eV per atom below measured enthalpies on average without the coupling, and 0.03 below with it.", "The hull is built from a list of measured and predicted phases of these elements, in the same method. Most of those were relaxed by a learned potential and then loosely by DFT, which in a few left the potential's cell as it was.", "In our tests the cohesive energies of 22 transition metals missed by 0.4 eV per atom on average, and a compound carries its elements' errors in proportion.", "Without spin–orbit coupling, which lowers free atoms of Tl, Pb, Bi and Po, the cohesive energy is too high.", "A label such as Pb1 counts that element's sites, in the structure's order.", "The formation energy is relative to fcc Pb, hcp Y (ferromagnetic in r²SCAN, unlike the real metal; the moments lower that metal by about 40 meV per Y atom), rhombohedral Bi and O₂ molecules.", "Our list of phases has no other structure of this formula, so none was compared.", "The gap in r²SCAN is typically 20 to 30% too narrow, by our tests."], "structure": {"cell": {"a": 7.592, "c": 18.523}, "sites": [["Pb", "3a", 0, 0, 0], ["Pb", "9d", 0.5, 0, 0.5], ["Y", "9e", 0.5, 0, 0], ["Bi", "3b", 0, 0, 0.5], ["O", "6c", 0, 0, 0.3708], ["O", "18h", 0.1454, 0.8546, 0.2004], ["O", "18h", 0.1474, 0.8526, 0.9488]], "relaxed_in": "r²SCAN", "before_relaxation": {"source": "a guess, made by putting other elements into another crystal's structure, and relaxing or resizing it with learned potentials", "space_group": "R-3m", "cell": {"a": 7.593, "c": 18.521}, "sites": [["Pb", "3a", 0, 0, 0], ["Pb", "9d", 0.5, 0, 0.5], ["Y", "9e", 0.5, 0, 0], ["Bi", "3b", 0, 0, 0.5], ["O", "6c", 0, 0, 0.3706], ["O", "18h", 0.1461, 0.8539, 0.2001], ["O", "18h", 0.1477, 0.8523, 0.949]]}}, "values": {"formation_energy_eV_per_atom": -2.019, "energy_above_hull_meV_per_atom": 4, "cohesive_energy_eV_per_atom": 5.0, "band_gap_eV": 1.79, "gap_is_direct": false, "least_direct_gap_eV": 1.81, "density_g_per_cm3": 8.24, "volume_Å3_per_atom": 14.01, "magnetic_order": "none", "formation_energy_with_spin_orbit_eV_per_atom": -1.95, "band_gap_with_spin_orbit_eV": 1.78, "least_direct_gap_with_spin_orbit_eV": 1.8, "dimensions_of_bonding": 3, "is_polar": false, "nearest_neighbours_Å": {"Pb–O": 2.15, "Y–O": 2.3, "Bi–O": 2.39}, "neighbours": {"Pb1 and Pb2": "6 O at 2.15 to 2.16 Å [PbO₆ octahedron, angles 77 to 103°]", "Y": "8 O (2 at 2.30, 2 at 2.48 and 4 at 2.51 Å) [YO₈ cube]", "Bi": "8 O (2 at 2.39 and 6 at 2.55 Å) [BiO₈ cube]", "O1": "3 Y at 2.30 Å and 1 Bi at 2.39 Å", "O2": "2 Pb at 2.16 Å (123° apart), 1 Y at 2.48 Å and 1 Bi at 2.55 Å", "O3": "2 Pb at 2.15 and 2.16 Å (123° apart) and 2 Y at 2.51 Å"}, "shortest_distances_of_other_pairs_Å": {"Pb–Pb": 3.79, "Pb–Y": 3.79, "Y–Bi": 3.79, "Pb–Bi": 3.8, "Y–Y": 3.8}, "lowest_mixture_of_other_formulas": [{"formula": "Pb2Y2O7", "space_group": "Fd-3m", "share_of_atoms": 0.75, "formation_energy_eV_per_atom": -2.32, "structure_is_from": "the Materials Project"}, {"formula": "Pb2Bi2O7", "space_group": "Fdd2", "share_of_atoms": 0.25, "formation_energy_eV_per_atom": -1.13, "structure_is_by_analogy": true}], "energy_above_that_mixture_meV_per_atom": 4}, "notes_on_the_results": {"notes": ["Through its 6 O, Pb1 shares edges with 6 Y, and corners with 6 Pb (Pb–O–Pb 123°). Through its 6 O, Pb2 shares edges with 4 Y and 2 Bi, and corners with 6 Pb (Pb–O–Pb 123°). Through its 8 O, Y shares edges with 6 Pb, 4 Y and 2 Bi. Through its 8 O, Bi shares edges with 6 Pb and 6 Y.", "The relaxed crystal is itself among the listed phases, one built by analogy with a form of Y₃BiSn₄O₁₄.", "No moments survive from a start with parallel spins.", "The band gap is indirect, from the zone-boundary point k = (0, 0, 1.5) to Γ. The least direct gap lies at Γ. Here k is in the reciprocal axes of the conventional cell."]}, "run_times": {"relaxation_and_ground_state": ["The learned potential PET-MAD, first guess at the structure, which DFT may not use (22 atoms): 13 s on 4 vCPUs (AMD EPYC).", "r²SCAN single point, 3 runs (22 atoms): from 10 s (3×3×3 k-mesh) to 17 s (5×5×5 k-mesh) on 4 vCPUs (Intel Xeon), summing to 41 s.", "r²SCAN relaxation (22 atoms, 3×3×3 k-mesh, 4 steps): 16 s on 4 vCPUs (Intel Xeon).", "r²SCAN single point with band energies (22 atoms, 3×3×3 k-mesh, bands at 32 k-points): 8 s on 16 vCPUs (Intel Xeon).", "r²SCAN single point with band energies (22 atoms, 3×3×3 k-mesh, bands at 6 k-points): 9 s on 4 vCPUs (Intel Xeon).", "r²SCAN+SOC single point with band energies (22 atoms, 3×3×3 k-mesh, bands at 8 k-points): 12 s on 16 vCPUs (Intel Xeon).", "Together these used 11 vCPU-minutes."]}}